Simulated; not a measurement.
{"formula": "Sr3CeNp2N6", "space_group": "C2/m", "property": "magnetic ordering temperature, exchange couplings and magnons", "method": {"name": "r²SCAN linear response, with a classical Monte Carlo", "program": "The DFT code and UppASD 6.0.2", "known_error": "Our tests had too few crystals with such spins to give its error."}, "notes": ["These values belong to the calculated collinear order, which may well not be the real one, and another order would have others.", "The spins are turned slightly, with all the electrons free to relax, and the energy is mapped on E = −Σ J e·e over pairs of unit vectors, so a positive J favours parallel spins.", "The response is on a k-mesh of 75 points, with 252 empty bands and a smearing of 0.05 eV.", "The Curie–Weiss temperature is much rougher than an ordering temperature, and can have the wrong sign where couplings compete.", "With the same couplings, quantum spins S would have mean-field and Curie–Weiss temperatures (S + 1)/S times as large as these classical ones.", "The remaining notes are on the crystal's structure and ground state.", "A partly filled 5f shell has several states in r²SCAN, and a calculation can end in one that is up to 0.1 eV per atom above the lowest, with another gap and another ranking of the magnetic orders.", "The ground state's moments on neptunium are the spins alone, without the orbital moments that spin–orbit coupling brings. The real moments on neptunium, and their order, may be quite different, or they may vanish.", "r²SCAN puts the filled 5f levels of neptunium too high and the empty ones too low, so the real gap may be much wider than r²SCAN's.", "The ground state's two gaps alone don't show whether spin–orbit coupling has inverted the bands.", "With spin–orbit coupling a gap in r²SCAN is usually too narrow, unless the bands are inverted, so it needn't be nearer the real one than the gap without.", "r²SCAN can choose the wrong magnetic order, or give one to a crystal that really has none."], "caution": "Some of these results are doubtful; see the notes after them.", "structure": {"cell": {"a": 15.858, "b": 3.615, "c": 7.286, "beta": 103.98}, "sites": [["Sr", "2a", 0, 0, 0], ["Sr", "4i", 0.3333, 0, 0.6668], ["Ce", "2c", 0, 0, 0.5], ["Np", "4i", 0.3331, 0, 0.1664], ["N", "4i", 0.1584, 0, 0.6114], ["N", "4i", 0.1775, 0, 0.058], ["N", "4i", 0.488, 0, 0.2708]], "relaxed_in": "r²SCAN", "starting_structure": "a calculated one from the Alexandria database"}, "values": {"neel_temperature_K": null}, "ground_state": {"method": "r²SCAN", "program": "dft", "energy_above_hull_meV_per_atom": 3, "magnetic_order": "antiferromagnetic"}, "notes_on_the_results": {"notes": ["Because of the f moments of Np, none of the figures below is given as a value.", "In this calculation it is an insulator, with a gap of 0.46 eV. That is judged on a k-mesh, between whose points so narrow a gap may close. Its spins are Np 2.95 μB, with what they induce around them. Spin–orbit coupling is left out, and the functional describes the f moments of Np badly, so what follows may be far from the truth.", "The chief couplings in meV, each with the first atom's number of such neighbours and how their spins lie: Np–Np +4.73 to +6.96 (4 at 3.61 Å, 75% opposed), +0.28 (2 at 6.26 Å, half opposed), −0.21 (1 at 6.26 Å, opposed), +0.46 (1 at 7.23 Å, parallel), +0.34 (1 at 7.23 Å, parallel), +0.05 (2 at 7.23 Å, parallel), +0.05 to +0.09 (10 at 8.13 Å, 70% opposed).", "All of one atom's couplings add up to: Np −6.86 meV. In such a sum each counts as positive where it favours this order. The model fades them out between 7 and 14 Å, and each sum is of the faded ones, though the chief couplings are given whole. Pairs that the crystal's symmetry relates have different couplings in this order, which no Heisenberg model on a rigid lattice would give. The couplings are therefore averaged, and then add up to: Np −8.91 meV. In the model, parallel spins lie 17 meV per spin below this order, with the structure held.", "Cooled in UppASD, the model ends in another collinear order, 17 meV per spin below this order. In that state the Np–Np pairs at 3.61 Å that are opposed in this order have a mean cosine of +1.00, and the Np–Np pairs at 8.13 Å that are opposed in this order have a mean cosine of +1.00. That is for the averaged couplings. With those that were calculated, a small turn lowers this order's energy markedly, so a canted state or another order may lie lower.", "In a classical Monte Carlo (UppASD) the cooled state orders at 49 K, against 94 K in mean field. That state isn't the collinear order that was calculated. Couplings from small turns may not hold so far from the calculated order, so they suggest only that turning some spins would lower it. The Curie–Weiss temperature is +94 K for these classical spins.", "In our tests this response put near neighbours' couplings up to about 4 meV too far in favour of the order that it started from. With couplings as weak as these, that can decide whether the order is stable, and raise its temperature and its magnons' energies and speeds.", "The remaining notes are on the crystal's structure and ground state.", "Against the structure on which the magnetic orders were first compared, the lowest one's relaxation shifts atoms by up to 0.05 Å."]}, "run_times": {"this_property": ["r²SCAN single point (24 atoms, 36 k-points, spin-polarised, light settings): 2.0 min on 16 vCPUs (Intel Xeon).", "r²SCAN single point with exchange couplings (24 atoms, 75 k-points, spin-polarised): 22 min on 32 vCPUs (Intel Xeon).", "UppASD, classical Heisenberg Monte Carlo temperature scan with the model's ground state (4 spins and 214 couplings per cell, supercells of some thousands of spins): 26 s on 16 vCPUs (AMD EPYC).", "Together these used 13 vCPU-hours."]}}